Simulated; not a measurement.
{"material": "amorphous Zr₈₄Ti₁₆ oxide", "nominal_atomic_percent": {"O": 66.67, "Ti": 5.33, "Zr": 28.0}, "how_its_cells_were_made": "The learned potential PET-MAD-S 1.6 cooled 6 melts of about 100 atoms (starting temperature 3600 to 4000 K) at 78 to 250 K/ps, with its pressure corrected to DFT's, to 45% of their starting temperature, and then to 300 K in a few ps. VASP, in r²SCAN+rVV10 without spin, then relaxed each glass's atoms and volume at 0 K. Springs kept the hot anions from pairing. So fast a quench leaves more disorder than a real glass has, and the composition may really crystallise or unmix.", "cell": "Number 6 of 6. One cell's values scatter about the glass's.", "atoms_in_the_cell": {"O": 66, "Ti": 5, "Zr": 28}, "structure": {"method": "A learned potential's quench, last relaxed in r²SCAN+rVV10 by our DFT code.", "cubic_cell_side_angstrom": 10.712, "positions_angstrom": {"O": [[10.09, 9.38, 8.55], [3.2, 10.17, 1.31], [3.35, 8.48, 7.29], [7.53, 4.96, 9.59], [0.97, 7.32, 6.27], [4.79, 1.56, 3.09], [0.88, 0.45, 2.63], [4.42, 4.76, 9.33], [7.31, 7.66, 5.23], [5.53, 8.25, 8.73], [10.12, 4.44, 8.02], [5.77, 3.7, 4.17], [7.69, 3.86, 7.11], [0.16, 5.11, 5.39], [1.95, 9.21, 9.46], [4.08, 4.32, 1.61], [9.78, 4.44, 10.53], [1.06, 3.06, 0.59], [10.26, 6.77, 0.39], [3.28, 3.08, 4.75], [0.81, 8.83, 1.21], [0.47, 0.62, 0.09], [2.46, 5.33, 4.3], [9.3, 3.02, 5.51], [8.86, 6.44, 7.24], [4.97, 3.49, 6.63], [1.61, 3.46, 6.65], [9.16, 3.96, 2.22], [6.26, 2.87, 10.28], [3.21, 9.89, 3.88], [5.4, 10.48, 5.06], [7.08, 1.69, 5.05], [4.27, 10.7, 9.05], [8.03, 7.34, 1.83], [3.19, 5.77, 6.95], [5.82, 6.02, 7.36], [9.45, 1.56, 3.21], [8.94, 9.58, 3.58], [8.05, 5.16, 4.55], [9.52, 1.59, 8.4], [9.22, 2.01, 0.32], [6.68, 4.83, 2.02], [7.01, 2.37, 2.05], [6.41, 1.72, 7.98], [2.57, 7.6, 2.76], [6.34, 8.95, 3.21], [0.58, 8.9, 3.88], [3.78, 0.88, 6.59], [1.63, 1.54, 8.7], [5.54, 7.38, 1.36], [6.79, 9.5, 6.95], [3.72, 1.96, 10.65], [7.38, 10.44, 9.62], [0.78, 3.43, 2.95], [8.94, 0.11, 5.86], [7.93, 7.61, 9.47], [0.93, 1.76, 4.94], [4.92, 6.23, 3.82], [0.98, 10.36, 6.33], [1.68, 4.3, 9.13], [10.51, 6.47, 2.98], [0.75, 6.87, 8.77], [3.47, 7.06, 10.41], [5.81, 10.3, 0.87], [1.98, 5.61, 0.98], [8.83, 9.5, 0.76]], "Ti": [[5.45, 3.3, 2.43], [9.0, 4.83, 6.11], [1.41, 3.58, 4.64], [10.63, 1.82, 1.76], [1.98, 9.59, 2.63]], "Zr": [[3.91, 6.4, 1.86], [2.46, 0.32, 10.27], [3.02, 3.86, 10.58], [1.18, 5.34, 7.31], [7.33, 9.69, 4.91], [10.46, 0.09, 4.5], [5.8, 0.92, 9.99], [8.09, 3.11, 3.78], [7.15, 7.57, 7.48], [5.01, 1.87, 5.2], [4.19, 6.77, 8.51], [0.06, 2.91, 9.42], [9.77, 8.35, 2.18], [1.91, 1.46, 6.72], [4.76, 9.85, 7.27], [4.22, 4.92, 5.36], [9.29, 6.07, 9.32], [1.19, 6.91, 4.32], [7.85, 3.75, 0.58], [6.98, 8.62, 0.37], [1.47, 7.48, 10.61], [9.39, 10.67, 9.86], [1.07, 8.82, 7.63], [0.11, 4.95, 1.56], [6.08, 3.9, 8.36], [6.83, 6.73, 3.35], [4.85, 10.27, 2.78], [8.17, 1.8, 6.86]]}}, "density": {"method": "The volume that VASP's r²SCAN+rVV10 gave after the learned potential's quench.", "known_error": "It was 4% from the measured density (root mean square) in 45 oxide glasses and dense films.", "g_per_cm3": 5.2}, "thermal_conductivity": {"method": "Calculated by the harmonic theory of Allen and Feldman, in r²SCAN+rVV10 without spin, by our plane-wave PAW DFT code. That relaxed the cell's atoms again at its volume, to 0.003 eV/Å, and found its force constants by perturbation theory, at 500 eV and Γ. They were interpolated to 4×4×4 wavevectors, with the long-ranged forces of the Born charges. A mode's diffusivity sums its couplings to the others by the heat flux, and we gave that sum's delta function a Gaussian's standard deviation of 1.2 meV, which is four spacings of the lower half of the modes. The modes have Bose–Einstein statistics, and the structure is frozen at every temperature. Anharmonicity, the long free paths of sound waves, any electrons' heat and a film's interfaces are left out.", "known_error": "It usually reads low, and it failed its check on films. For about 55 bulk oxide glasses at room temperature, it gave a median 0.8 of the measured value, and 0.65 to 1.1 for eight in ten. About a quarter of those were measured as diffusivities, which we multiplied by our own heat capacities. For 19 oxide and nitride films the median was 0.8 too, but that range was 0.5 to 1.6, and it predicted the changes between one laboratory's films no better than assuming none. In–Zn and In–Ga–Zn oxides read 0.45 to 0.75, and no oxide of Hf or Zr could be checked. Other temperatures are nearly unchecked, and the cold values can be much lower still, as Si₃N₄'s was at 100 K.", "cautions": ["Some of these results are doubtful; see the notes after them."], "at_300_k_w_per_m_k": 1.08, "along_x_y_and_z_at_300_k_w_per_m_k": [1.09, 1.13, 1.03], "by_temperature_w_per_m_k": {"100 K": 0.507, "150 K": 0.731, "200 K": 0.892, "250 K": 1.0, "300 K": 1.08, "400 K": 1.18, "500 K": 1.23, "600 K": 1.26}, "notes_on_the_results": {"cautions": ["In this cell, some interpolated modes away from Γ are imaginary, and are left out."]}}, "dielectric_response": {"method": "Perturbation theory in r²SCAN+rVV10 by our DFT code, on a shifted 2×2×2 mesh, with the ions' part from the harmonic modes at Γ. One soft mode can dominate that part in a cell.", "known_error": "These weren't themselves checked against measurements. In 356 oxide cells both constants were a median 2% above those of a method in VASP, whose static constant erred by about 25% against measured oxides. That one was 1.6 to 1.8 times too high for five of nine films with much La or Zr, and only 0.4 to 0.6 of the four highest measured constants, those of Nb₂O₅, SrTa₂O₆, LaLuO₃ and a bismuth borate.", "electronic_dielectric_constant": 4.81, "static_dielectric_constant": 25.8, "mean_born_charges_e": {"O": -2.6, "Ti": 5.02, "Zr": 5.23}}, "notes_on_the_results": {"remarks": ["2 of the 6 melts showed Bragg peaks at first, and ended amorphous only when cooled again, faster."]}, "run_times": ["r²SCAN+rVV10 relaxation, perturbation theory with a field and Allen–Feldman sums in our DFT code (99 atoms): 501 s on 16 vCPUs (AMD EPYC)."]}